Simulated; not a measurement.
{"reaction": "[Bi(C₄H₅O₆)(H₂O)₇]²⁺ ⇌ [Bi(C₄H₄O₆)(H₂O)₅]⁺ + 2 H₂O + H⁺", "what": "Loss of a proton from Bi(III) with 1 × L-tartrate, at a net charge of +2", "ligand": {"name": "L-tartrate", "as_a_neutral_molecule": "C₄H₆O₆", "SMILES_without_its_movable_protons,_and_with_its_donors_numbered": "[O-:2]C(=[O:3])[C@H]([O-:1])[C@@H]([O-:6])C([O-:4])=[O:5]"}, "about": "An equilibrium in water at 25 °C and infinite dilution, of the sort that decides what wet etches, cleans and polishes dissolve and keep in solution. A complex here has one central atom, and is given in its lowest form found, with whatever number of bound waters that has. Ions and ligands are crossed to fill series, so many of these species would really precipitate, polymerise or react further, or form too slowly to be seen, and none of that is considered.", "series": ["Loss of a proton from M(III) with 1 × L-tartrate, at a net charge of +2", "Loss of a proton from Bi(III) with 1 × L, at a net charge of +2", "Loss of a proton from Bi(III) with n × L-tartrate, at a net charge of +4 − 2n", "Loss of a proton from Bi(III) with 1 × L-tartrate, at a net charge of q"], "method": {"solvent": "There are two models of the water, both inside a continuum. The fuller one gives each solute 12 explicit outer waters, beyond any that are bound to its centre. The other has no outer waters. The continuum has no hydrogen bonds, and hydrates small or highly charged ions too weakly, so without outer waters a reaction that neutralises charge is often too favourable by many powers of ten.", "structures": "The learned potential OrbMol-v2, with a cheap continuum and corrections from DFT, searched the number of bound waters, the donors, the protons' places, the shape and the conformation. The lowest forms were then relaxed in B3LYP-D4 by PySCF, in C-PCM water with SMD's radii, with def2-SVP on H to F, def2-TZVP on heavier atoms (less the main groups' f functions), and diffuse functions on N, chalcogens and halogens. They were ranked by their free energy in ωB97M-V, the main method, less 8 kJ/mol for each bound water, which is our estimate of its gain from outer waters. The lowest was given outer waters, as were any close second and any likely form with one or two more bound waters, which may last only among outer ones. The lowest of those was then taken, by that method and the potential's vibrations, or by DFT's own where those were in doubt. It's used in every method. The model with no outer waters uses the form from which that cluster was begun, which needn't be its own lowest. Except under its clusters, a species is described below as it is with no outer waters.", "outer_waters": "The learned potential searched about 250 arrangements of the outer waters on that form, and B3LYP-D4 relaxed the whole of the likeliest cluster in which the solute keeps its protons and ligands. Its vibrations are from one-sided differences of DFT's forces, less the potential's estimate of their anharmonic error. A solute X has the chemical potential of X(H₂O)₁₂, less that of (H₂O)₁₂ at a twelfth of the liquid's concentration. One minimum so stands for the liquid's many arrangements. Bound waters may come off as it relaxes, which leaves more than 12 outer ones, and those further ones are subtracted at water's own chemical potential. The solute's conformation isn't searched again among the waters, so it may keep an inner hydrogen bond that they would really open. A free ligand, or an ion with only water's ligands, usually has the mean of two or three independent searches. Any CCSD(T) value with outer waters is ωB97M-V's, plus what CCSD(T) changes in the reaction without them, in which each proton is for this counted as H₃O⁺ less H₂O. There is none if a species has another form among the waters.", "free_energies": "All methods share the terms for nuclear motion: a rigid rotor with B3LYP-D4's unscaled harmonic vibrations, from differences of its forces, with Grimme's free-rotor entropy for modes under about 100 cm⁻¹. Small imaginary wavenumbers, which waters' nearly free turns often give, count as real. The terms include the spin's multiplicity and the symmetry number, which for a complex and its clusters is that of its donors on the nearest ideal polyhedron, halved if it's chiral and its ligand isn't. A linear complex has the whole molecule's, if that is larger. Other forms, conformers and orbital degeneracy aren't counted. Solutes are at 1 mol/L, and water is the pure liquid.", "energies": "Final energies are single points by PySCF, in the def2-TZVPD basis with density fitting, in SMD's continuum of water at 25 °C, with SMD18's radii for Br and I and at least 2 Å for each metal. Elements past Kr have def2's scalar-relativistic core potentials, and there is no other relativity, no spin–orbit coupling and no counterpoise correction. The second continuum is C-PCM, with 1.2 times the van der Waals radii (1.32 Å for H, and at least 2.4 Å for metals) and no surface tensions. The values in a vacuum are on the same structures. There most ions with two or more negative charges don't bind their last electrons, which only the basis holds in.", "water": "With outer waters, a water molecule's chemical potential is the step from (H₂O)₁₂ to (H₂O)₁₃, by the means of about 16 searches of each. Without them, it's that of one molecule in the continuum, at 55.34 mol/L.", "protons": "With outer waters, the proton's chemical potential is calculated, as the step from (H₂O)₁₂ to H⁺(H₂O)₁₂. Without them it isn't calculated: its hydration free energy is −1112.5 kJ/mol, which Tissandier and colleagues derived from measurements (as given by Kelly, Cramer and Truhlar, J. Phys. Chem. B 111, 408).", "properties": "Charges, spins and Wiberg's bond orders are of ωB97M-V's orbitals in SMD, in intrinsic atomic orbitals that are built on the free atoms' Hartree–Fock orbitals. The frontier levels are that calculation's too, where the lowest empty one is often a diffuse state, and the dipole is about the centre of mass.", "tests": "Of 464 species that were searched again with twice the starts, 13 came out over 14 kJ/mol lower with outer waters, which is 2.5 powers of ten in a constant, and 13 as much higher. The largest fall was 25 kJ/mol. Of 925 searches of outer waters on ions that had several, 1 ended over 25 kJ/mol above their middle one, or the lower of two. Such a stray is left out, but wouldn't be noticed in a complex with a ligand, which nearly always has only one. In 189 reactions with no outer waters, ωB97M-V/def2-QZVPPD was 2.9 kJ/mol from the main method on average (4.2% of their free energies' mean size). In 189 reactions with no outer waters, ωB97M-V by Psi4 was 0.9 kJ/mol from the main method on average (1.3% of their free energies' mean size).", "runs": "The runs below include those on rival forms, whose warnings needn't apply to the forms that are used."}, "results": [{"model": "with 12 outer waters", "equation": "[Bi(C₄H₅O₆)(H₂O)₇]²⁺ ⇌ [Bi(C₄H₄O₆)(H₂O)₅]⁺ + 2 H₂O + H⁺", "known_error": "Against 183 pKa values of complexes and oxoacids that were measured, or follow from measured constants, ωB97M-V's values with 12 outer waters were 1.6 powers of ten off on average (26% of their mean size), with a mean error of −0.3. The other methods' average misses were: PBE0-D3(BJ) 2.2, r²SCAN-D4 2.6, CCSD(T) 2.1 (on 81). Between like-charged cases that differ only in the ion or the ligand, the 1548 changes were off by 55% of their measured mean size, and 90% of the 1221 of a power of ten or more had the right sign. Within one oxidation state, the 563 changes were off by 80% of their measured mean size, and 85% of the 362 of a power of ten or more had the right sign. The check of ωB97M-V, whose marks were 2 powers of ten, 50% and 85%, was missed. For the 27 with this case's charges, the mean error was −0.4, with a standard deviation of 1.6. For the 4 with this ion, the mean error was +0.4. For the 9 with this ligand, the mean error was −1.7, with a standard deviation of 3.1.", "scatter": "Independent searches of one solute's outer waters scatter by about 6 kJ/mol, which here is a standard deviation of about 1.4 in the value.", "pKa": {"ωB97M-V": -1.0, "PBE0-D3(BJ)": -3.5, "r²SCAN-D4": -2.8}, "agreement": "The 3 methods agree in sign, and span 2.5, or 250% of ωB97M-V's value. They share the structures and the model of the water, whose errors aren't in that spread."}, {"model": "with no outer waters", "equation": "[Bi(C₄H₅O₆)(H₂O)₇]²⁺ ⇌ [Bi(C₄H₄O₆)(H₂O)₅]⁺ + 2 H₂O + H⁺", "known_error": "Against 184 pKa values of complexes and oxoacids that were measured, or follow from measured constants, ωB97M-V's values with no outer waters were 3.7 powers of ten off on average (61% of their mean size), with a mean error of −1.6. The other methods' average misses were: PBE0-D3(BJ) 3.7, r²SCAN-D4 3.6, LC-ωPBE-D3(BJ) 3.8, CCSD(T) 4.3 (on 98). Between like-charged cases that differ only in the ion or the ligand, the 1583 changes were off by 91% of their measured mean size, and 87% of the 1256 of a power of ten or more had the right sign. Within one oxidation state, the 564 changes were off by 118% of their measured mean size, and 85% of the 363 of a power of ten or more had the right sign. The check of ωB97M-V, whose marks were 2 powers of ten, 50% and 85%, was missed. For the 27 with this case's charges, the mean error was −3.1, with a standard deviation of 2.6. For the 4 with this ion, the mean error was −2.9. For the 9 with this ligand, the mean error was −3.4, with a standard deviation of 1.5.", "pKa": {"ωB97M-V": -5.9, "PBE0-D3(BJ)": -3.3, "r²SCAN-D4": -3.3, "LC-ωPBE-D3(BJ)": -4.7}, "agreement": "The 4 methods agree in sign, and span 2.6, or 44% of ωB97M-V's value. They share the structures and the model of the water, whose errors aren't in that spread.", "in_another_continuum": {"ωB97M-V in C-PCM": -8.7}}], "free_energy's_parts_kJ_per_mol": {"ωB97M-V energy in a vacuum": 729.2, "ωB97M-V SMD solvation": 461.7, "the protons' cited hydration": -1112.5, "B3LYP-D4 nuclear motion, with spin and symmetry": -112.1, "total with no outer waters": -33.7, "ωB97M-V change to the model with outer waters": 27.8, "total with 12 outer waters": -5.9}, "species": [{"species": "[Bi(C₄H₅O₆)(H₂O)₇]²⁺", "spin": "singlet", "coordination_number": 8, "shape": "square antiprismatic", "bonds_to_the_centre": [{"donor": "carboxyl O of C₄H₅O₆", "B3LYP-D4_lengths_Å": [2.4], "ωB97M-V_bond_orders": [0.31]}, {"donor": "H₂O", "B3LYP-D4_lengths_Å": [2.502, 2.516, 2.524, 2.535, 2.542, 2.565, 2.578], "ωB97M-V_bond_orders": [0.25, 0.24, 0.24, 0.22, 0.22, 0.2, 0.2]}], "ωB97M-V_charges_e": {"Bi": 1.83, "C₄H₅O₆": -0.63, "H₂O, on average": 0.11}, "the_ligands'_movable_protons_are_on": {"carboxyl O": 1, "alcohol O": 2}, "most_positive_proton": {"on": "O", "ωB97M-V_charge_e": 0.438, "B3LYP-D4_bond_length_Å": 0.977}, "ωB97M-V_levels_eV": {"highest filled": -10.506, "lowest empty": 0.441}, "ωB97M-V_dipole_D": 18.42, "ωB97M-V_SMD_solvation_energy_kJ_per_mol": -945.4, "B3LYP-D4_zero_point_energy_kJ_per_mol": 719.2, "symmetry_number": 1, "searched": {"relaxations by the learned potential": 264, "constitutions ranked by DFT": 32, "forms that DFT began to relax": 9}, "other_forms": [{"form": "[Bi(C₄H₅O₆)(H₂O)₅]²⁺", "spin": "singlet", "shape": "pentagonal bipyramidal", "donors": {"alcohol OH of C₄H₅O₆": 1, "carboxyl O of C₄H₅O₆": 1, "H₂O": 5}, "the_ligands'_movable_protons_are_on": {"carboxyl O": 1, "alcohol O": 1, "alcohol O, bound to the centre": 1}, "free_energy_above_it_with_no_outer_waters_kJ_per_mol": {"ωB97M-V": 8.2, "PBE0-D3(BJ)": 7.8, "r²SCAN-D4": 16.6, "LC-ωPBE-D3(BJ)": 0.3}}, {"form": "[Bi(C₄H₅O₆)(H₂O)₆]²⁺", "spin": "singlet", "shape": "pentagonal bipyramidal", "donors": {"carboxyl O of C₄H₅O₆": 1, "H₂O": 6}, "the_ligands'_movable_protons_are_on": {"carboxyl O": 1, "alcohol O": 2}, "free_energy_above_it_with_no_outer_waters_kJ_per_mol": {"ωB97M-V": 18.8, "PBE0-D3(BJ)": 17.5, "r²SCAN-D4": 23.0, "LC-ωPBE-D3(BJ)": 16.1}}], "B3LYP-D4_harmonic_wavenumbers_cm⁻¹": "15i 26 37 45 49 55 63 67 72 80 84 89 92 97 112 114 121 123 134 140 146 157 167 177 188 193 201 222 227 229 233 246 257 270 296 301 316 339 357 367 391 402 408 436 445 484 494 498 507 513 516 526 545 552 598 626 668 670 709 765 790 851 865 890 926 997 1099 1126 1176 1206 1232 1302 1325 1344 1357 1422 1458 1563 1565 1568 1570 1571 1594 1612 1617 1760 3057 3066 3343 3423 3653 3656 3688 3690 3738 3740 3743 3746 3788 3789 3794 3815 3821 3824 3827", "B3LYP-D4_atoms_Å": "Bi 0.000 0.000 0.000; O 4.647 -3.436 3.847; C 4.852 -2.370 3.090; O 5.939 -1.870 2.876; C 3.572 -1.819 2.477; O 3.867 -0.679 1.693; C 2.529 -1.477 3.557; O 3.100 -0.730 4.607; C 1.377 -0.702 2.903; O 0.850 -1.235 1.874; O 1.061 0.401 3.397; H 3.151 -2.616 1.841; H 2.118 -2.427 3.942; O 1.372 1.910 0.894; O -1.245 0.964 1.972; O 0.601 1.559 -1.964; O -1.847 -1.667 0.489; O -2.144 0.970 -1.019; O 2.331 -0.713 -0.565; O -0.156 -1.700 -1.884; H 2.726 -0.180 -1.273; H -2.900 0.912 -0.411; H 2.273 1.896 0.530; H -1.002 -1.648 -2.359; H -1.529 -2.585 0.463; H -1.461 1.904 1.853; H 0.343 1.182 -2.821; H 2.602 0.108 4.654; H 4.835 -0.571 1.646; H -0.555 0.929 2.679; H 1.555 1.728 -2.036; H -2.176 -1.537 1.395; H 0.529 -1.559 -2.559; H 2.945 -0.646 0.210; H -2.058 1.914 -1.233; H 1.476 1.765 1.854; H 5.493 -3.758 4.216", "its_clusters_with_outer_waters": [{"hydrogen_bonds_given_to_the_outer_waters": 11, "hydrogen_bonds_taken_from_them": 6, "ωB97M-V_charge_on_them_e": 0.49, "B3LYP-D4_bonds_to_the_centre_Å": {"carboxyl O of C₄H₅O₆": [2.547], "H₂O": [2.477, 2.487, 2.498, 2.518, 2.55, 2.599, 2.605]}, "ωB97M-V_chemical_potential_less_that_with_no_outer_waters_kJ_per_mol": -16.7}], "the_first_cluster's_B3LYP-D4_atoms_Å": "Bi 0.000 0.000 0.000; O 4.452 -3.479 4.317; C 4.684 -2.732 3.266; O 5.783 -2.538 2.767; C 3.428 -2.109 2.665; O 3.772 -1.358 1.519; C 2.683 -1.242 3.683; O 3.573 -0.308 4.275; C 1.503 -0.506 3.027; O 0.861 -1.109 2.125; O 1.272 0.663 3.435; H 2.759 -2.939 2.384; H 2.257 -1.911 4.453; O 1.622 1.702 0.901; O -1.095 1.208 2.031; O 0.812 1.480 -1.813; O -1.493 -1.979 0.779; O -1.947 1.279 -0.869; O 2.122 -1.171 -0.601; O -0.702 -1.269 -2.098; H 2.650 -0.580 -1.200; H -2.811 0.863 -0.614; H 2.591 1.674 0.647; H -1.621 -1.608 -1.960; H -2.095 -2.259 0.046; H -1.242 2.142 1.749; H 0.364 1.270 -2.673; H 3.035 0.473 4.502; H 4.734 -1.433 1.381; H -0.376 1.198 2.703; H 1.774 1.320 -1.965; H -0.947 -2.749 1.006; H -0.119 -2.072 -2.169; H 2.696 -1.293 0.201; H -1.930 2.153 -0.409; H 1.604 1.626 1.878; H 5.306 -3.887 4.693; O 5.409 1.157 2.665; H 4.784 0.584 3.163; H 6.186 0.597 2.515; O 4.202 1.922 0.321; H 4.693 1.664 1.142; H 4.202 2.907 0.262; O 0.979 4.070 -0.255; H 1.193 3.244 0.246; H 0.868 3.734 -1.161; O 3.437 0.738 -1.956; H 4.062 0.690 -2.694; H 3.905 1.166 -1.195; O 6.564 -4.613 5.336; H 6.732 -4.321 6.246; H 7.375 -4.391 4.850; O -1.573 3.533 0.666; H -2.178 4.270 0.835; H -0.727 3.925 0.342; O -3.167 -2.124 -1.341; H -3.740 -1.396 -0.995; H -3.752 -2.823 -1.670; O 3.769 4.607 -0.105; H 2.788 4.556 -0.165; H 3.944 5.236 0.612; O -3.259 -0.487 2.372; H -2.591 0.234 2.400; H -2.729 -1.223 2.002; O -4.234 0.030 -0.104; H -5.105 0.452 -0.147; H -4.031 -0.121 0.858; O 1.076 -3.289 -1.986; H 1.636 -2.651 -1.487; H 1.576 -3.502 -2.788; O -0.524 0.653 -4.021; H 0.041 0.396 -4.765; H -0.646 -0.169 -3.489"}, {"species": "[Bi(C₄H₄O₆)(H₂O)₅]⁺", "spin": "singlet", "coordination_number": 7, "shape": "distorted pentagonal bipyramidal", "bonds_to_the_centre": [{"donor": "alcohol O of C₄H₄O₆", "B3LYP-D4_lengths_Å": [2.159], "ωB97M-V_bond_orders": [0.6]}, {"donor": "carboxyl O of C₄H₄O₆", "B3LYP-D4_lengths_Å": [2.308], "ωB97M-V_bond_orders": [0.39]}, {"donor": "H₂O", "B3LYP-D4_lengths_Å": [2.491, 2.528, 2.62, 2.65, 2.73], "ωB97M-V_bond_orders": [0.25, 0.22, 0.17, 0.17, 0.13]}], "ωB97M-V_charges_e": {"Bi": 1.76, "C₄H₄O₆": -1.25, "H₂O, on average": 0.1}, "the_ligands'_movable_protons_are_on": {"alcohol O": 1, "carboxyl O": 1}, "most_positive_proton": {"on": "O", "ωB97M-V_charge_e": 0.437, "B3LYP-D4_bond_length_Å": 0.977}, "ωB97M-V_levels_eV": {"highest filled": -9.841, "lowest empty": 0.574}, "ωB97M-V_dipole_D": 14.65, "ωB97M-V_SMD_solvation_energy_kJ_per_mol": -422.1, "B3LYP-D4_zero_point_energy_kJ_per_mol": 557.1, "symmetry_number": 1, "searched": {"relaxations by the learned potential": 528, "constitutions ranked by DFT": 64, "forms that DFT began to relax": 18}, "other_forms": [{"form": "[Bi(C₄H₄O₆)(H₂O)₄]⁺", "spin": "singlet", "shape": "octahedral", "donors": {"carboxyl O of C₄H₄O₆": 1, "alcohol O of C₄H₄O₆": 1, "H₂O": 4}, "the_ligands'_movable_protons_are_on": {"alcohol O": 1, "carboxyl O": 1}, "free_energy_above_it_with_no_outer_waters_kJ_per_mol": {"ωB97M-V": -0.3, "PBE0-D3(BJ)": -3.4, "r²SCAN-D4": 2.2, "LC-ωPBE-D3(BJ)": -5.2}}, {"form": "[Bi(C₄H₄O₆)(H₂O)₂]⁺", "spin": "singlet", "shape": "square pyramidal", "donors": {"carboxyl O of C₄H₄O₆": 1, "alcohol O of C₄H₄O₆": 1, "alcohol OH of C₄H₄O₆": 1, "H₂O": 2}, "the_ligands'_movable_protons_are_on": {"alcohol O, bound to the centre": 1, "carboxyl O": 1}, "free_energy_above_it_with_no_outer_waters_kJ_per_mol": {"ωB97M-V": 5.2, "PBE0-D3(BJ)": 3.6, "r²SCAN-D4": 11.1, "LC-ωPBE-D3(BJ)": -3.1}}], "B3LYP-D4_harmonic_wavenumbers_cm⁻¹": "26 38 41 50 58 61 69 77 84 98 102 110 116 126 137 141 145 155 167 176 183 190 207 217 224 235 263 275 317 326 350 356 401 411 442 443 463 480 488 510 518 539 542 604 611 637 683 778 851 898 901 912 1000 1101 1135 1185 1227 1273 1316 1334 1343 1370 1432 1564 1570 1571 1572 1640 1655 1754 3035 3060 3334 3674 3689 3739 3744 3747 3753 3786 3820 3824 3827 3831", "B3LYP-D4_atoms_Å": "Bi 0.000 0.000 0.000; O 1.050 -1.052 -1.766; C 1.752 -2.093 -1.484; O 2.393 -2.743 -2.318; C 1.759 -2.531 -0.001; O 0.894 -1.793 0.804; C 3.205 -2.481 0.540; O 3.767 -1.187 0.405; C 3.233 -2.889 2.006; O 2.756 -4.105 2.221; O 3.671 -2.159 2.875; H 1.463 -3.596 -0.011; H 3.808 -3.216 -0.019; O -1.866 -0.681 1.709; O -1.769 -1.409 -1.129; O 2.266 1.023 -0.150; O -0.462 1.484 -2.245; O 0.652 0.693 2.473; H 4.181 -0.950 1.255; H 2.803 -4.325 3.172; H -1.526 -0.453 2.590; H -2.008 -1.641 1.734; H -2.649 -0.998 -1.104; H -1.568 -1.533 -2.071; H 2.410 1.667 0.563; H 2.880 0.268 0.043; H -0.167 2.401 -2.121; H 0.102 1.140 -2.957; H 1.374 0.104 2.751; H 1.028 1.587 2.523", "forms_compared_with_outer_waters": {"about": "Each is from its own search, and as DFT left it. Their free energies are by ωB97M-V and the learned potential's vibrations, and are unsure by about 10 kJ/mol. ", "forms": [{"form": "[Bi(C₄H₄O₆)(H₂O)₅]⁺", "spin": "singlet", "shape": "pentagonal bipyramidal", "donors": {"carboxyl O of C₄H₄O₆": 1, "alcohol O of C₄H₄O₆": 1, "H₂O": 5}, "the_ligands'_movable_protons_are_on": {"alcohol O": 1, "carboxyl O": 1}, "free_energy_kJ_per_mol": 0}, {"form": "[Bi(C₄H₄O₆)(H₂O)₆]⁺", "spin": "singlet", "shape": "dodecahedral", "donors": {"carboxyl O of C₄H₄O₆": 1, "alcohol O of C₄H₄O₆": 1, "H₂O": 6}, "the_ligands'_movable_protons_are_on": {"alcohol O": 1, "carboxyl O": 1}, "free_energy_kJ_per_mol": 5}]}, "its_clusters_with_outer_waters": [{"hydrogen_bonds_given_to_the_outer_waters": 10, "hydrogen_bonds_taken_from_them": 9, "ωB97M-V_charge_on_them_e": 0.28, "B3LYP-D4_bonds_to_the_centre_Å": {"alcohol O of C₄H₄O₆": [2.178], "carboxyl O of C₄H₄O₆": [2.35], "H₂O": [2.501, 2.533, 2.606, 2.609, 2.775]}, "ωB97M-V_chemical_potential_less_that_with_no_outer_waters_kJ_per_mol": -14.0}], "the_first_cluster's_B3LYP-D4_atoms_Å": "Bi 0.000 0.000 0.000; O 1.192 -1.069 -1.720; C 1.954 -2.049 -1.386; O 2.588 -2.744 -2.189; C 2.061 -2.343 0.124; O 1.151 -1.614 0.901; C 3.512 -2.066 0.587; O 3.887 -0.772 0.192; C 3.544 -2.255 2.102; O 3.360 -3.496 2.459; O 3.694 -1.327 2.896; H 1.874 -3.423 0.243; H 4.171 -2.828 0.138; O -1.844 -0.776 1.675; O -1.538 -1.674 -1.117; O 2.169 1.210 -0.294; O -0.699 1.417 -2.282; O 0.454 1.170 2.284; H 4.829 -0.563 0.425; H 3.235 -3.616 3.478; H -1.954 -0.128 2.414; H -1.512 -1.627 2.061; H -2.483 -1.462 -0.904; H -1.423 -1.557 -2.092; H 2.326 1.899 0.400; H 2.860 0.512 -0.129; H -1.316 2.147 -2.120; H 0.159 1.838 -2.551; H 0.811 0.557 2.979; H 1.144 1.867 2.190; O 1.805 2.337 -2.766; H 2.248 1.834 -3.466; H 2.094 1.918 -1.921; O 2.603 2.803 1.839; H 2.771 3.757 1.861; H 3.394 2.356 2.236; O -3.950 -1.129 -0.023; H -3.338 -0.936 0.728; H -4.355 -0.277 -0.247; O -0.767 -1.010 -3.681; H -0.933 -0.076 -3.434; H 0.107 -1.165 -3.263; O 1.447 -0.393 4.274; H 1.682 0.169 5.029; H 2.300 -0.722 3.919; O 4.646 1.268 2.771; H 4.246 0.367 2.799; H 4.952 1.442 3.674; O -1.976 1.252 3.520; H -2.594 1.942 3.232; H -1.108 1.495 3.124; O 0.366 -2.887 4.900; H 0.660 -1.957 4.775; H -0.017 -3.119 4.023; O -0.553 -3.079 2.306; H 0.174 -2.580 1.842; H -0.892 -3.675 1.600; O 6.338 0.049 0.930; H 5.945 0.651 1.602; H 6.750 0.630 0.271; O 2.847 -3.938 4.919; H 1.914 -3.586 4.982; H 3.364 -3.421 5.557; O -1.259 -4.265 -0.104; H -2.102 -4.718 -0.253; H -1.365 -3.382 -0.528"}], "run_times": ["a search by a learned potential (OrbMol-v2, with a cheap continuum), with single points and forces by B3LYP-D4 in C-PCM water in PySCF, 2 runs (36 to 37 atoms): 825 to 1,217 s each on 16 vCPUs (AMD EPYC).", "relaxation of the likeliest forms by B3LYP-D4 in C-PCM water, in PySCF, 3 runs (27 to 37 atoms): 1,170 to 1,697 s each on 16 vCPUs (AMD EPYC, Intel Xeon).", "a search by a learned potential (OrbMol-v2, with a cheap continuum), with single points by B3LYP-D4 in C-PCM water in PySCF (3 atoms): 18 s on 8 vCPUs (AMD EPYC).", "relaxation of the likeliest forms by B3LYP-D4 in C-PCM water, in PySCF (3 atoms): 17 s on 4 vCPUs (AMD EPYC).", "vibrations by B3LYP-D4 in C-PCM water, in PySCF (3 atoms): 5 s on 4 vCPUs (AMD EPYC).", "def2-TZVPD single points in PySCF, in four functionals in SMD water, and in ωB97M-V also in C-PCM and a vacuum, 2 runs (3 to 21 atoms): 11 to 899 s each on 4 vCPUs (AMD EPYC).", "def2-TZVPD single points in PySCF, in four functionals in SMD water, and in ωB97M-V also in C-PCM and a vacuum, 2 runs (37 atoms): 814 to 959 s each on 16 vCPUs (AMD EPYC).", "def2-TZVPD single points in PySCF, in four functionals in SMD water, and in ωB97M-V also in C-PCM and a vacuum, 9 runs (24 to 34 atoms): 655 to 1,629 s each on 8 vCPUs (AMD EPYC, Intel Xeon).", "vibrations by B3LYP-D4 in C-PCM water, in PySCF, 3 runs (31 to 37 atoms): 1,221 to 2,600 s each on 32 vCPUs (AMD EPYC, Intel Xeon).", "a search of outer waters by a learned potential (OrbMol-v2, with a cheap continuum), 3 runs (66 to 73 atoms): 1,240 to 1,840 s each on 32 vCPUs (AMD EPYC).", "relaxation with outer waters by B3LYP-D4 in C-PCM water, in PySCF, 3 runs (66 to 73 atoms): 1,034 to 1,424 s each on 32 vCPUs (AMD EPYC, Intel Xeon).", "vibrations with outer waters by B3LYP-D4 in C-PCM water, in PySCF, 10 runs (66 to 73 atoms): 2,846 to 6,017 s each on 32 vCPUs (AMD EPYC, Intel Xeon).", "def2-TZVPD single points in PySCF, in three functionals in SMD water, 2 runs (69 to 73 atoms): 1,092 to 1,325 s each on 60 vCPUs (Intel Xeon).", "a search by a learned potential (OrbMol-v2, with a cheap continuum), with single points by B3LYP-D4 in C-PCM water in PySCF (30 atoms): 477 s on 16 vCPUs (Intel Xeon).", "vibrations by B3LYP-D4 in C-PCM water, in PySCF, 3 runs (21 to 30 atoms): 558 to 1,569 s each on 16 vCPUs (AMD EPYC).", "a search for forms with more bound waters by a learned potential (OrbMol-v2, with a cheap continuum), with single points by B3LYP-D4 in C-PCM water in PySCF (33 atoms): 151 s on 8 vCPUs (AMD EPYC).", "def2-TZVPD single points in PySCF, in three functionals in SMD water (66 atoms): 1,600 s on 32 vCPUs (AMD EPYC)."]}